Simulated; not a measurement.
{"film": "amorphous In–Ga–Zn oxide (In:Ga:Zn = 1:4:1)", "defect": "one added H", "method": "Plane-wave PAW DFT in VASP 6.6.1, with the potentials In_d, Ga_d_GW, Zn, O and H, at 450 eV, in a periodic amorphous cell of about 72 metal atoms, made self-consistent at the one k-point (¼, ¼, ¼). Each run begins with a rough one in PBEsol, which in a charged cell gives a BRMIX warning, as it starts from neutral atoms. Every run is a single point at a structure that r²SCAN relaxed in our DFT code, in a cell that a learned potential had quenched. A defect's structure is a minimum from a search about one site. It needn't be the lowest there, nor its charge the stable one. The cell has one defect for about 100 O, and a uniform background cancels any charge. Its O are matched to the perfect film's by the least movement, which also names any vacant site, and a distance from the defect is from the nearest of that site and its H. r²SCAN and LAK are meta-GGAs, and HSE06 is a screened hybrid. A shift is a core electron's binding energy, as XPS sees it, less its element's mean in the perfect cell. An initial-state shift has no hole, and is that of the depth of r²SCAN's 1s level, for the metals too. A shift with the hole comes from the cost in total energy of taking an electron from one atom's O 1s, In 3d, Ga 2p or Zn 2p shell and out of the cell, while the valence electrons relax, without spin, and the atoms and the other core electrons are held. That cost less the 1s level's depth is set against its mean over eight O, or two atoms of that metal, drawn at random from the perfect cell, and the difference is added to the initial-state shift. A defect's cell is aligned with the perfect one on the levels of the half of the atoms that lie furthest from the defect. The atoms described are any hydroxyl's O, the nearest metal to any H on metal and, where electrons are trapped, the nearby metal or pair of metals whose spheres gain most s electrons in r²SCAN. Beside an H, those must also match the metals that hold the electrons in our DFT code. If that leaves no O or no metal, the most changed one is added, which is that within 4 Å whose 1s level the defect moves most, up or down. In, Ga and Zn count as bonded to O within 2.65, 2.35 and 2.5 Å, and to H within 2.45, 2.2 and 2.25, and H to O within 1.3.", "film's_making": "The film is modelled by 8 cubic, periodic and stoichiometric cells of 174 atoms, with no surface and no hydrogen of their own. A learned potential cooled each from a melt, at 10 K/ps from 1,900 to 700 K, at no pressure. r²SCAN relaxed the cells to zero pressure, though a cube keeps a shear stress of about 1 GPa, and aged them: it put a vacancy (neutral, and +2) or a proton at each O, or a hydride beside each metal atom, relaxed, undid that and relaxed again, and kept any form that was over 0.04 eV lower with no O–O or metal–metal bond. A wider search can still find lower ones. A sputtered or ALD film isn't made so, and its structure may differ.", "known_errors": "An initial-state shift can have the wrong sign beside a defect: in our first 450 or so defects, r²SCAN's hole added 0.4 to 1.0 eV at a hydroxyl, and took 0.3 to 1.0 eV from a metal with trapped electrons, 0.2 ± 0.1 from a hydride's metal and 0.1 ± 0.2 from an O beside a vacancy. Beside a charged defect that was alone, with no free carriers, the shifts would be roughly 0.2 eV higher for each positive charge and lower for each negative one, which can be 100% of them, and that isn't added. The few drawn atoms leave the zero of the shifts with a hole unsure by about 0.04 eV, or 8% of a shift of 0.5 eV. In five defects' cells, a cutoff of 600 eV or four k-points moved r²SCAN's shifts by at most 0.01 eV, or 2% of their mean size. Between gases, such shifts were within about 5% of those of PySCF with all electrons, though each metal had only two or three gases. No larger cell was tried, and no second code has repeated a film.", "lab_check": "Against hydroxyls' measured O 1s shifts in eight crystalline hydroxides and oxyhydroxides, r²SCAN's were 14% (0.16 eV) off on average, mostly too small, which passes our bar of 25%. LAK's and HSE06's were 12% off. In amorphous InGaZnO₄, ZnGa₂O₄ and ZnAl₂O₄, seven separations of O 1s from a metal's line, less the same in that metal's own oxide, were 92% (0.23 eV) off in r²SCAN, which misses that bar, though the sources themselves scatter by 0.1 to 0.3 eV. The shifts of metal–metal bonds in GaSe and InSe had the right sign and were 33% too small, but are too few for a test. No shift at a vacancy or a hydride was checked.", "series": "XPS shifts: added H atoms in amorphous In–Ga–Zn oxide (In:Ga:Zn = 1:4:1)", "cell": {"name": "cell 6, site 136", "atoms_with_no_defect": "In12 Ga48 Zn12 O102", "side_Å": 13.08, "film's_density_g/cm³": 5.53}, "charge": "−1", "hydrogen_is": "a hydroxyl", "atoms_within_4_Å_of_the_defect_or_described_below,_by_their_numbers_in_this_cell,_xyz_in_Å": "H 174: 0.00 0.00 0.00; O 138: 0.57 0.27 -0.77; O 77: -0.98 0.10 1.47; Ga 27: 1.10 2.06 -0.11; O 147: 1.50 -1.80 0.60; Zn 66: -0.42 -0.26 -2.53; Ga 37: 2.37 -0.70 -0.81; O 141: 1.77 1.45 1.51; In 3: -0.73 -2.08 1.72; Zn 67: 0.33 0.73 2.74; Ga 46: -2.58 0.94 1.25; O 111: -0.52 2.98 -0.15; O 136: -2.04 -2.31 0.17; O 109: -2.85 1.30 -0.54; O 159: -0.98 1.55 -2.72; Ga 31: -1.82 2.54 -1.42; O 168: 0.76 -1.26 3.16; O 86: -1.48 -1.86 -2.68; O 103: 2.23 -2.29 -1.74; Ga 39: 2.29 -1.76 2.28; O 72: 2.29 2.72 -1.28; Ga 16: 1.46 -3.50 -0.32; Ga 57: -1.59 -3.18 -1.41; O 91: 3.86 -0.25 0.14; In 11: 3.17 1.25 -2.65", "about_this_form": ["Its H is bonded as at charge +1, and metals nearby trap the two further electrons. Except in Ga-rich films with no In, such forms nearly always lie over their site's form at +1 in HSE06, even with the Fermi level at the conduction edge.", "The film doesn't go back once this defect is undone, so its changes include a lasting rearrangement."], "atoms": [{"line": "O 1s of atom 138", "is": "a hydroxyl's O", "neighbours_(and_how_many_O_each_metal_has)": "Ga at 1.97 Å (4 O), Ga at 2.04 Å (4 O), Zn at 2.09 Å (4 O); H at 1.002 Å", "from_the_defect_Å": 1.0, "in_the_perfect_film": "Ga at 1.81 Å (4 O), Ga at 1.86 Å (4 O), Zn at 1.95 Å (4 O)", "moved_from_there_Å": 0.52, "initial-state_shift_in_r²SCAN_eV": 1.63, "of_which_the_change_from_the_perfect_film_eV": 1.16, "shift_with_the_hole_eV": {"r²SCAN": 1.87, "LAK": 1.95, "HSE06": 1.91}}, {"line": "In 3d of atom 11", "is": "a metal with a share of the trapped electrons", "neighbours": "O at 2.13, 2.19 and 2.21 Å; nearest metal Ga at 2.80 Å", "from_the_defect_Å": 4.32, "in_the_perfect_film": "O at 2.04, 2.04, 2.14, 2.18 and 2.44 Å; nearest metal Ga at 3.21 Å", "moved_from_there_Å": 0.48, "s_electrons_gained_in_r²SCAN": 0.22, "initial-state_shift_in_r²SCAN_eV": 0.03, "of_which_the_change_from_the_perfect_film_eV": -0.56, "shift_with_the_hole_eV": {"r²SCAN": -0.6, "LAK": -0.54, "HSE06": -0.65}}], "other_atoms_within_4_Å": {"columns": "the atom (and its neighbours), its distance from the defect in Å, its initial-state shift in r²SCAN, and the change in that from the perfect film, in eV", "rows": ["O 77 (InGaZn) 1.77 0.10 0.33", "Ga 27 (4 O) 2.33 0.53 0.21", "O 147 (InGa3) 2.42 0.29 -0.39", "Zn 66 (4 O) 2.58 0.44 0.31", "Ga 37 (4 O) 2.60 0.19 0.02", "O 141 (Ga2Zn) 2.73 0.43 -0.04", "In 3 (6 O) 2.80 -0.20 -0.04", "Zn 67 (4 O) 2.86 0.10 0.16", "Ga 46 (4 O) 3.02 0.00 0.17", "O 111 (Ga3) 3.02 0.59 -0.04", "O 136 (InGaZn) 3.09 -0.53 0.01", "O 109 (InGa2) 3.18 0.07 0.04", "O 159 (InGaZn) 3.28 -0.03 0.05", "Ga 31 (4 O) 3.43 -0.06 0.04", "O 168 (InGaZn2) 3.48 0.14 0.01", "O 86 (Ga2Zn) 3.59 -0.06 -0.03", "O 103 (InGa2) 3.64 -0.19 -0.05", "Ga 39 (4 O) 3.69 0.13 0.05", "O 72 (In2Ga) 3.78 -0.29 -0.16", "Ga 16 (5 O) 3.81 0.36 -0.08", "Ga 57 (4 O) 3.82 -0.54 -0.01", "O 91 (Ga2, was InGa2) 3.87 -0.51 -1.39"]}, "initial-state_shifts_in_r²SCAN_of_the_cell's_101_O_other_than_a_hydroxyl's": {"mean_change_from_the_perfect_film_of_the_12_within_4_Å_eV": -0.14, "greatest_eV": {"here": 0.75, "at_the_same_sites_in_the_perfect_film": 0.88}, "number_over_+0.8_eV": {"here": 0, "at_the_same_sites_in_the_perfect_film": 1}}, "rough_addition_to_the_shifts_beside_the_defect_if_it_were_alone,_with_no_background_or_free_carriers,_as_a_point_charge_in_the_film's_calculated_static_permittivity_eV": -0.22, "mean_seconds_for_one_hole_on_16_vCPUs,_with_the_last_two_starting_from_r²SCAN's_orbitals": {"the start in PBEsol": 233, "r²SCAN": 350, "LAK": 403, "HSE06": 2532}, "run_times": ["r²SCAN ground state, with core levels and field gradients, in VASP, 2 runs (174 to 175 atoms): 579 to 665 s each on 16 vCPUs (Intel Xeon).", "single points with a core hole in r²SCAN, then LAK, then HSE06, in VASP, 2 runs (175 atoms): 3,397 to 3,642 s each on 16 vCPUs (AMD EPYC, Intel Xeon).", "LAK ground state, with core levels and field gradients, in VASP (175 atoms): 1,023 s on 16 vCPUs (AMD EPYC).", "HSE06 ground state, with core levels and field gradients, in VASP (175 atoms): 4,285 s on 16 vCPUs (Intel Xeon)."]}